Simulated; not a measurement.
{"material": "amorphous SiO₂/largely crystalline HfO₂ with an oxide layer of 75% V and 25% Ge", "family": "dipole layers between amorphous silica and largely crystalline hafnia", "design": {"dopant": "Ge", "codopant": "V", "share": 75}, "added_cations_1e14_per_cm2": {"Ge": 1.81, "V": 5.44}, "method": "Learned potentials made this structure. NEP89 quenched the two films, and PET-MAD relaxed them, and then, with every mass set to 25 u, melted the middle of the stack at 5000 K, held it at 3200 K for 4.5 ps, cooled it to 1400 K in 9 ps and then to 100 K, and relaxed it. r²SCAN at 500 eV (PAW, Γ point, dipole correction) then relaxed it for up to 12 steps, towards 0.12 eV/Å. Atoms tagged 0 stayed where the potentials put them, and those tagged 2 moved as one body. The undoped stacks' and crystalline oxides' values were calculated beforehand in the DFT code, with the same PAW files. A threshold shift is the vacuum step of a blank, which is the same stack with a layer of HfO₂, less this stack's.", "check_against_measurements": "This method missed its check: for six elements, differences between mean shifts were 0.32 V off, where 0.25 was allowed and predicting no change gives 0.44. That supports a large change's direction, and not its size. The other quantities are unchecked. No measured shift was compared for Ge. No measured shift was compared for V.", "limits": "There is no silicon channel, gate metal or fixed charge, and the layer was put at the interface by hand. The potentials have no explicit long-range electrostatics. PET-MAD's energies favour large dipoles more than r²SCAN's do, so it probably exaggerates differences between layers. The slab's free faces can set its gap. The melt's height is fixed by an assumed volume for each oxide, which the added thickness mostly repeats.", "note": "This is one small glass. Its step scatters from glass to glass by 0.6 to 1.2 V, depending on the layer, so only the mean of many is a prediction. A state's shares are as the DFT code divides it among the atoms, and another division would give other shares.", "zero_of_the_shifts": "The blank only adds HfO₂ to HfO₂, which should shift nothing, yet its vacuum step lies 0.26 ± 0.05 V from that of the stack with no layer, for an unknown cause. So the zero of these shifts is unsure by about that much, and those from the blank were mostly more negative than the measured ones.", "threshold_shift_of_all_cells_V": {"mean": -0.283, "standard_error": 0.065, "cells": 126, "mean_from_the_stack_with_no_layer": -0.012}, "r2SCAN": {"vacuum_step_hafnia_less_silica_eV": -1.175, "slab_gap_eV": 2.413, "highest_filled_state_shares": {"Si": 0.0, "O": 0.93, "Hf": 0.05, "V": 0.02, "Ge": 0.0}, "lowest_empty_state_shares": {"Si": 0.0, "O": 0.26, "Hf": 0.01, "V": 0.71, "Ge": 0.01}, "threshold_shift_V": -0.441, "largest_force_left_eV_per_angstrom": 0.449, "dopants": {"Ge": {"effective_coordination_number": 4.43, "oxygen_bond_angstrom": 1.787, "share_of_its_oxygens_on_Si": 0.22, "share_of_its_oxygens_on_Hf": 0.56}, "V": {"effective_coordination_number": 3.65, "oxygen_bond_angstrom": 1.708, "share_of_its_oxygens_on_Si": 0.1, "share_of_its_oxygens_on_Hf": 0.5}}, "Si_O_Si_bridges": 46, "oxygens_on_one_Si": 4, "O_O_bonds": 0}, "structure_from_the_learned_potentials": {"cell_angstrom": [10.5, 10.5, 30.0], "elements": "Si O Si O O O O O O Si O O O O Si Si O Si O Si O O O O Si O Si Si O O Si O O Si Si Si O O O Si O Si O O O Si Si Si Si O O O O O O O O O O O Si Si O O Si O O Si O O O O Hf O O O O O O O O O O O Hf Hf Hf O Hf O O O O O Hf Hf O O Hf O Hf O O O Hf O O O O Hf Hf O O Hf O O O O Hf Hf O O Hf Hf O O Hf O O Hf O O O Hf Hf O O O Hf O Hf O Hf O V O O V O Ge O Ge O O O O O O O O O O V V O V O O V O O", "tags": "111010101100101011100001100001100000100110101101111001101110001000011100111121222112111212221112212122221211222122212111211211122111122112212222111111111111111111111111111", "positions_angstrom": [[5.326, 8.725, 12.009], [10.29, 1.085, 10.356], [1.383, 8.462, 10.862], [9.895, 1.526, 6.287], [6.193, 2.728, 12.41], [2.95, 8.216, 5.565], [3.993, 9.308, 12.65], [3.954, 6.67, 8.99], [0.73, 1.863, 12.682], [9.874, 1.28, 11.927], [7.539, 0.433, 5.518], [5.524, 9.154, 5.49], [1.394, 7.046, 11.76], [8.316, 4.594, 7.93], [8.042, 9.41, 11.605], [4.426, 3.384, 8.813], [3.356, 2.716, 12.644], [7.219, 4.571, 9.098], [1.949, 2.474, 10.475], [0.412, 2.685, 6.83], [1.203, 8.597, 7.476], [1.874, 0.763, 8.454], [1.94, 2.366, 6.414], [7.352, 6.007, 9.889], [8.247, 6.193, 11.243], [10.326, 4.081, 6.265], [7.068, 9.426, 5.96], [8.041, 10.284, 8.56], [0.317, 2.795, 8.459], [5.19, 8.564, 10.378], [1.843, 2.868, 12.039], [9.375, 7.399, 7.51], [2.1, 6.208, 7.059], [9.219, 7.242, 5.893], [4.06, 9.236, 6.219], [2.875, 1.327, 7.264], [10.148, 6.56, 14.995], [3.12, 4.274, 8.484], [8.546, 5.795, 5.568], [7.571, 3.414, 11.832], [6.612, 9.648, 12.319], [1.636, 7.568, 6.286], [8.328, 7.78, 11.64], [5.764, 4.244, 8.459], [7.535, 3.43, 10.207], [4.728, 3.205, 11.884], [8.265, 1.59, 6.395], [4.073, 8.263, 9.243], [0.852, 5.663, 11.045], [4.588, 2.857, 10.326], [7.792, 9.98, 10.101], [0.289, 7.352, 5.36], [3.415, 0.221, 6.22], [9.762, 5.656, 10.987], [2.664, 8.678, 9.919], [9.588, 9.929, 8.224], [8.801, 2.458, 12.227], [2.634, 0.313, 14.536], [9.18, 10.343, 12.316], [7.849, 1.303, 7.974], [10.303, 8.498, 8.274], [2.657, 5.803, 8.534], [1.413, 5.766, 9.553], [7.112, 9.356, 7.592], [8.732, 4.411, 6.386], [4.313, 8.902, 7.771], [8.168, 8.371, 5.359], [0.972, 1.713, 9.443], [1.389, 9.692, 11.919], [0.102, 8.291, 9.874], [4.19, 2.051, 7.91], [7.878, 3.098, 5.894], [4.281, 10.224, 19.329], [2.525, 3.731, 18.927], [0.798, 8.655, 20.676], [4.254, 0.494, 17.2], [0.717, 4.316, 24.64], [4.228, 3.367, 20.72], [4.218, 4.317, 24.64], [0.718, 9.566, 24.641], [9.47, 1.907, 22.631], [4.3, 0.842, 21.019], [7.387, 10.494, 17.17], [7.718, 9.564, 24.64], [7.764, 10.141, 19.228], [4.306, 4.89, 19.2], [5.913, 7.591, 20.448], [4.22, 9.565, 24.641], [2.542, 7.528, 20.523], [5.969, 9.882, 22.821], [5.967, 1.909, 22.631], [9.47, 9.882, 22.82], [5.982, 9.106, 19.057], [7.692, 5.016, 12.278], [0.805, 4.741, 19.15], [2.468, 8.415, 24.212], [4.215, 7.125, 24.578], [0.547, 6.099, 20.699], [9.469, 3.165, 24.213], [2.474, 0.848, 19.222], [4.219, 5.75, 23.11], [7.721, 4.316, 24.641], [7.721, 7.123, 24.581], [4.22, 1.875, 24.588], [9.482, 7.649, 20.554], [2.468, 4.634, 22.822], [4.197, 8.67, 20.822], [5.045, 4.664, 17.098], [9.469, 4.629, 22.818], [5.969, 3.165, 24.214], [9.469, 8.414, 24.212], [6.121, 3.944, 19.349], [0.719, 7.123, 24.585], [4.22, 0.503, 23.115], [2.463, 7.161, 22.627], [4.059, 6.03, 20.99], [0.719, 1.874, 24.587], [1.441, 0.082, 17.054], [1.569, 6.257, 14.331], [0.722, 10.17, 19.203], [2.47, 1.912, 22.633], [2.659, 8.841, 18.854], [9.505, 2.22, 20.544], [2.469, 3.167, 24.216], [0.65, 0.776, 20.986], [0.757, 3.319, 20.695], [2.513, 2.299, 20.543], [5.97, 4.632, 22.823], [5.97, 7.158, 22.629], [5.994, 2.301, 20.599], [5.427, 6.519, 18.934], [0.083, 5.076, 17.32], [9.555, 0.941, 18.98], [7.72, 0.5, 23.114], [0.718, 5.752, 23.111], [7.889, 6.08, 20.544], [9.435, 8.915, 18.979], [7.719, 1.873, 24.583], [0.72, 0.502, 23.114], [7.742, 0.812, 20.94], [7.721, 5.749, 23.112], [9.472, 7.158, 22.629], [5.969, 8.415, 24.211], [2.47, 9.886, 22.824], [2.236, 7.479, 17.378], [9.371, 3.892, 19.207], [0.767, 4.348, 14.744], [9.97, 4.99, 15.684], [7.78, 3.349, 20.938], [7.768, 4.616, 19.505], [5.897, 0.73, 15.164], [2.418, 9.528, 13.366], [6.703, 2.736, 16.708], [1.714, 8.218, 14.185], [4.828, 4.818, 12.021], [8.438, 4.362, 15.438], [2.375, 6.292, 16.156], [3.595, 6.057, 13.903], [7.548, 5.207, 17.723], [1.43, 4.485, 12.023], [5.715, 7.303, 12.718], [2.457, 6.286, 18.834], [5.156, 5.812, 13.439], [6.113, 1.005, 16.707], [5.937, 1.124, 18.995], [2.863, 10.365, 16.25], [3.222, 8.724, 16.338], [6.036, 5.204, 14.74], [6.594, 4.445, 16.497], [7.728, 8.609, 20.801], [0.719, 7.903, 17.364]]}, "structure_after_r2SCAN": {"cell_angstrom": [10.5, 10.5, 30.0], "elements": "Si O Si O O O O O O Si O O O O Si Si O Si O Si O O O O Si O Si Si O O Si O O Si Si Si O O O Si O Si O O O Si Si Si Si O O O O O O O O O O O Si Si O O Si O O Si O O O O Hf O O O O O O O O O O O Hf Hf Hf O Hf O O O O O Hf Hf O O Hf O Hf O O O Hf O O O O Hf Hf O O Hf O O O O Hf Hf O O Hf Hf O O Hf O O Hf O O O Hf Hf O O O Hf O Hf O Hf O V O O V O Ge O Ge O O O O O O O O O O V V O V O O V O O", "tags": "111010101100101011100001100001100000100110101101111001101110001000011100111121222112111212221112212122221211222122212111211211122111122112212222111111111111111111111111111", "positions_angstrom": [[5.146, 9.04, 11.942], [10.229, 1.117, 10.333], [1.319, 8.468, 10.888], [9.895, 1.526, 6.287], [6.136, 2.844, 12.429], [2.95, 8.216, 5.565], [3.988, 10.072, 12.358], [3.954, 6.67, 8.99], [0.668, 1.891, 12.645], [9.811, 1.299, 11.907], [7.539, 0.433, 5.518], [5.524, 9.154, 5.49], [1.245, 7.071, 11.829], [8.316, 4.594, 7.93], [7.988, 9.411, 11.613], [4.426, 3.384, 8.813], [3.296, 2.84, 12.637], [7.21, 4.581, 9.094], [1.962, 2.408, 10.471], [0.412, 2.685, 6.83], [1.203, 8.597, 7.476], [1.874, 0.763, 8.454], [1.94, 2.366, 6.414], [7.285, 6.027, 9.868], [8.206, 6.214, 11.205], [10.326, 4.081, 6.265], [7.068, 9.426, 5.96], [8.041, 10.284, 8.56], [0.317, 2.795, 8.459], [5.148, 8.699, 10.335], [1.789, 2.89, 12.004], [9.375, 7.399, 7.51], [2.1, 6.208, 7.059], [9.219, 7.242, 5.893], [4.06, 9.236, 6.219], [2.875, 1.327, 7.264], [9.934, 7.169, 14.79], [3.12, 4.274, 8.484], [8.546, 5.795, 5.568], [7.535, 3.461, 11.841], [6.566, 9.67, 12.33], [1.636, 7.568, 6.286], [8.239, 7.78, 11.66], [5.764, 4.244, 8.459], [7.521, 3.455, 10.214], [4.677, 3.329, 11.909], [8.265, 1.59, 6.395], [4.036, 8.269, 9.24], [0.785, 5.687, 11.036], [4.568, 2.956, 10.354], [7.776, 9.96, 10.095], [0.289, 7.352, 5.36], [3.415, 0.221, 6.22], [9.705, 5.711, 10.851], [2.627, 8.617, 9.97], [9.588, 9.929, 8.224], [8.733, 2.464, 12.231], [2.333, 0.685, 14.38], [9.128, 10.357, 12.302], [7.849, 1.303, 7.974], [10.303, 8.498, 8.274], [2.657, 5.803, 8.534], [1.446, 5.829, 9.585], [7.112, 9.356, 7.592], [8.732, 4.411, 6.386], [4.313, 8.902, 7.771], [8.168, 8.371, 5.359], [0.954, 1.699, 9.441], [1.279, 9.755, 11.861], [0.065, 8.291, 9.87], [4.19, 2.051, 7.91], [7.878, 3.098, 5.894], [3.692, 10.969, 19.321], [1.943, 4.475, 18.924], [0.205, 9.432, 20.709], [3.747, 1.175, 17.176], [0.123, 5.092, 24.642], [3.644, 4.129, 20.728], [3.625, 5.092, 24.642], [0.124, 10.341, 24.643], [8.876, 2.683, 22.633], [3.701, 1.605, 21.002], [6.839, 11.174, 17.178], [7.125, 10.34, 24.642], [7.193, 10.877, 19.232], [3.716, 5.638, 19.213], [5.319, 8.332, 20.439], [3.626, 10.341, 24.642], [1.942, 8.292, 20.544], [5.375, 10.658, 22.823], [5.373, 2.685, 22.633], [8.876, 10.658, 22.822], [5.395, 9.846, 19.062], [7.709, 5.053, 12.267], [0.232, 5.5, 19.182], [1.874, 9.19, 24.213], [3.621, 7.901, 24.58], [-0.032, 6.867, 20.731], [8.876, 3.941, 24.215], [1.885, 1.602, 19.176], [3.625, 6.526, 23.112], [7.127, 5.091, 24.643], [7.127, 7.899, 24.583], [3.626, 2.651, 24.59], [8.901, 8.403, 20.561], [1.874, 5.41, 22.824], [3.605, 9.437, 20.809], [4.495, 5.374, 17.068], [8.876, 5.405, 22.82], [5.375, 3.94, 24.216], [8.876, 9.19, 24.214], [5.533, 4.694, 19.343], [0.125, 7.899, 24.587], [3.626, 1.279, 23.117], [1.869, 7.936, 22.629], [3.493, 6.804, 20.992], [0.126, 2.65, 24.588], [0.981, 0.806, 16.879], [1.366, 6.673, 14.406], [0.149, 10.916, 19.228], [1.877, 2.688, 22.634], [2.023, 9.582, 18.862], [8.921, 2.98, 20.545], [1.875, 3.942, 24.217], [0.083, 1.537, 20.98], [0.182, 4.069, 20.712], [1.929, 3.045, 20.53], [5.376, 5.408, 22.824], [5.376, 7.934, 22.631], [5.412, 3.05, 20.592], [4.824, 7.268, 18.916], [-0.441, 5.917, 17.358], [8.984, 1.684, 18.988], [7.126, 1.276, 23.115], [0.124, 6.528, 23.113], [7.288, 6.841, 20.529], [8.882, 9.647, 18.971], [7.125, 2.649, 24.585], [0.126, 1.278, 23.116], [7.153, 1.573, 20.936], [7.127, 6.525, 23.113], [8.878, 7.933, 22.631], [5.375, 9.191, 24.213], [1.876, 10.662, 22.825], [1.703, 8.181, 17.388], [8.806, 4.647, 19.221], [0.404, 4.867, 14.914], [9.589, 5.685, 15.69], [7.192, 4.107, 20.936], [7.189, 5.363, 19.502], [5.361, 1.414, 15.15], [2.459, 9.897, 13.206], [6.167, 3.414, 16.714], [2.227, 8.407, 14.011], [4.771, 4.957, 12.068], [8.101, 5.015, 15.49], [1.993, 6.906, 16.266], [3.186, 5.787, 13.974], [7.006, 5.933, 17.726], [1.286, 4.45, 11.944], [4.959, 7.647, 12.771], [1.86, 7.03, 18.894], [4.72, 6.043, 13.44], [5.571, 1.684, 16.698], [5.36, 1.865, 18.987], [2.41, 11.01, 16.156], [2.734, 9.377, 16.403], [5.721, 5.639, 14.713], [6.044, 5.118, 16.537], [7.147, 9.37, 20.795], [0.199, 8.606, 17.21]]}, "run_times": ["melt and quench of 2 cells with the learned potential PET-MAD, 64 runs (171 atoms): 2,425 to 5,981 s each on 4 vCPUs (AMD EPYC, Intel Xeon).", "r²SCAN relaxation, 128 runs (171 atoms): 120 to 1,253 s each on 16 vCPUs (AMD EPYC, Intel Xeon).", "HSE06 single point, 4 runs (171 atoms): 640 to 1,909 s each on 16 vCPUs (AMD EPYC, Intel Xeon)."]}